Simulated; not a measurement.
{"formula": "Tl2Mn(SeO4)2·6H2O", "space_group": "P2_1/c", "property": "band gap", "method": {"name": "HSE06, without phonons or spin–orbit coupling, but for the values that name the coupling", "program": "dft", "known_error": "In our tests on 44 magnetic insulators of 3d metals, HSE06 missed the measured gap, mostly an edge of absorption, by 0.7 eV on average, and was usually too wide."}, "notes": ["Excitations within a partly filled d shell can absorb light far below this gap.", "That is with the moments along c, and is only an estimate, since a magnet's band edges may be other states in the two methods.", "Coordinates of k are in the reciprocal axes of the conventional cell.", "The remaining notes are on the crystal's structure and ground state.", "r²SCAN+U can choose the wrong magnetic order, or give one to a crystal that really has none."], "caution": "The crystal's structure or ground state is in some doubt; see the notes after the results.", "values": {"band_gap_eV": 4.37, "gap_type": "direct", "valence_top_at": "zone-boundary point k = (0.5, 0, 0)", "conduction_bottom_at": "zone-boundary point k = (0.5, 0, 0)", "least_direct_gap_eV": 4.37, "band_gap_with_spin_orbit_eV": 4.22, "sizes_of_the_largest_moments_within_atomic_spheres_μB": {"Mn": 4.28}}, "structure": {"cell": {"a": 6.339, "b": 12.655, "c": 9.39, "beta": 104.95}, "sites": [["Tl", "4e", 0.3485, 0.1564, 0.6412], ["Mn", "2a", 0, 0, 0], ["H", "4e", 0.0015, 0.1907, 0.8526], ["H", "4e", 0.0685, 0.6016, 0.7678], ["H", "4e", 0.1041, 0.1234, 0.2546], ["H", "4e", 0.3242, 0.0867, 0.2205], ["H", "4e", 0.3367, 0.6449, 0.5226], ["H", "4e", 0.3458, 0.5613, 0.4009], ["Se", "4e", 0.266, 0.6324, 0.0877], ["O", "4e", 0.0316, 0.6755, 0.1128], ["O", "4e", 0.0302, 0.1171, 0.8299], ["O", "4e", 0.1732, 0.1084, 0.1748], ["O", "4e", 0.2262, 0.5643, 0.9343], ["O", "4e", 0.3037, 0.5708, 0.4935], ["O", "4e", 0.3908, 0.555, 0.2258], ["O", "4e", 0.4285, 0.7337, 0.0835]], "relaxed_in": "r²SCAN+U (U = 1.7 eV on Mn)", "starting_structure": "a calculated one from the Open Quantum Materials Database"}, "ground_state": {"method": "r²SCAN+U", "program": "dft", "energy_above_hull_meV_per_atom": 3, "band_gap_eV": 3.27, "band_gap_with_spin_orbit_eV": 3.12, "magnetic_order": "ferromagnetic", "kind_of_order_is_decided_in_this_method": false}, "notes_on_the_results": {"notes": ["Both edges belong to the majority spin.", "The valence bands are as high at the zone-boundary point k = (0.5, 0.5, 0), to within 0.01 eV.", "The gap with spin–orbit coupling is HSE06's, less the 0.15 eV that the coupling takes from the gap in r²SCAN+U on this structure.", "The remaining notes are on the crystal's structure and ground state.", "The magnetic order is undecided, since the lowest states are too close to rank with confidence.", "The ground state's band edges weren't searched for again with spin–orbit coupling, so its gap with that may be too wide."]}, "run_times": {"this_property": ["HSE06 single point with band energies (62 atoms, 12 k-points, bands at 7 k-points, spin-polarised): 98 s on 32 vCPUs (AMD EPYC)."]}}